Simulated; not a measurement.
{"series": "A molecule breaks one of a surface atom's bonds (the proton's relay: none; the surface: Si(100)-(2×1), with one H on each dimer atom; the site: 1; the bond: to *Si (a back bond); the atom's end groups: H; the atom's bonds to the solid: 3; the atom's replaced neighbours: 1 Ge)", "what_changes": "the etchant", "about": "These values are gathered from the members' own records, and the series may have further members that aren't given here. A pair of members is compared in the methods that have both. The methods disagree on it if two put it in opposite orders, each by more than any stated margin, and it's otherwise too close to tell if one is within that margin. Signs are counted likewise. A percentage is null where the mean size is within the margin. Agreement between methods doesn't show that they're right.", "quantities": [{"quantity": "the reaction energy, in eV", "methods_and_checks": ["Plane-wave PAW DFT on slabs in the DFT code, with no zero-point terms. A learned potential proposed the structures, r²SCAN+rVV10 converged them, and any other method is a single point on those. Where 17 saddles from the same search were set against experiments, mostly for small molecules on silicon and metals, r²SCAN+rVV10's energy from the gas was off by 0.38 eV on average (70% of their mean size), and too low in 16. Against seven measured activation energies of eliminations from silanes, halodisilanes and germanes in the gas, r²SCAN+rVV10 with zero-point terms was off by 0.18 eV on average (8%), and missed our mark on the changes between like reactions (0.28 eV off, or about 100% of their mean size). On those molecules ωB97M-V (7%) and CCSD(T) (5%) met our marks. The highest step of one atom's removal didn't predict the measured activation energies of eight whole etches of Si and SiO₂, and missed our mark. Three of those, all by halogens or their atoms, had a stage for which no path to a stable product was found, and the other five were off by 0.8 eV on average (about 80%). RPBE has no dispersion term, so can put a state that dispersion binds, as it does a large adsorbed molecule, far too high. The methods' agreement is therefore also counted without it."], "members": [{"member": "F₂", "note": "Its own record lists a doubt. A search for the etchant's first reaction there has a record of its own.", "r²SCAN+rVV10": -6.97, "HSE06-D3(BJ)": -6.73, "rev-vdW-DF2": -6.63, "RPBE": -6.05, "ωB97M-V": -7.07}, {"member": "HCl", "note": "Its own record lists a doubt. It's to the lowest product found. The path's own is -0.25 eV in r²SCAN+rVV10.", "r²SCAN+rVV10": -0.3, "HSE06-D3(BJ)": -0.27, "rev-vdW-DF2": -0.29, "RPBE": 0.14, "ωB97M-V": -0.36}, {"member": "H₂O₂", "note": "Its own record lists a doubt. A search for the etchant's first reaction there has a record of its own.", "r²SCAN+rVV10": -4.2, "HSE06-D3(BJ)": -4.02, "rev-vdW-DF2": -3.9, "RPBE": -3.19, "ωB97M-V": -4.3}], "agreement": {"margin": 0.03, "all methods but RPBE": {"on_each_member's_sign": {"agree": 3, "disagree": 0}, "on_each_pair's_order": {"agree": 3, "disagree": 0}}, "all methods": {"on_each_member's_sign": {"agree": 2, "disagree": 1}, "on_each_pair's_order": {"agree": 3, "disagree": 0}}, "HSE06-D3(BJ) against r²SCAN+rVV10": {"on_each_member's_sign": {"agree": 3, "disagree": 0}, "on_each_pair's_order": {"agree": 3, "disagree": 0}, "mean_difference": 0.15, "mean_absolute_difference_as_percent_of_the_mean_size": 3.9, "mean_absolute_difference_in_changes_between_members_as_percent_of_their_mean_size": 3.1}, "rev-vdW-DF2 against r²SCAN+rVV10": {"on_each_member's_sign": {"agree": 3, "disagree": 0}, "on_each_pair's_order": {"agree": 3, "disagree": 0}, "mean_difference": 0.217, "mean_absolute_difference_as_percent_of_the_mean_size": 5.7, "mean_absolute_difference_in_changes_between_members_as_percent_of_their_mean_size": 4.9}, "ωB97M-V against r²SCAN+rVV10": {"on_each_member's_sign": {"agree": 3, "disagree": 0}, "on_each_pair's_order": {"agree": 3, "disagree": 0}, "mean_difference": -0.0867, "mean_absolute_difference_as_percent_of_the_mean_size": 2.3, "mean_absolute_difference_in_changes_between_members_as_percent_of_their_mean_size": 0.6}, "RPBE against r²SCAN+rVV10": {"on_each_member's_sign": {"agree": 2, "disagree": 1}, "on_each_pair's_order": {"agree": 3, "disagree": 0}, "mean_difference": 0.79, "mean_absolute_difference_as_percent_of_the_mean_size": 20.7, "mean_absolute_difference_in_changes_between_members_as_percent_of_their_mean_size": 8.5}}}, {"quantity": "the adsorption energy, in eV", "methods_and_checks": ["Plane-wave PAW DFT on slabs in the DFT code, with no zero-point terms. A learned potential proposed the structures, r²SCAN+rVV10 converged them, and any other method is a single point on those. Where 17 saddles from the same search were set against experiments, mostly for small molecules on silicon and metals, r²SCAN+rVV10's energy from the gas was off by 0.38 eV on average (70% of their mean size), and too low in 16. Against seven measured activation energies of eliminations from silanes, halodisilanes and germanes in the gas, r²SCAN+rVV10 with zero-point terms was off by 0.18 eV on average (8%), and missed our mark on the changes between like reactions (0.28 eV off, or about 100% of their mean size). On those molecules ωB97M-V (7%) and CCSD(T) (5%) met our marks. The highest step of one atom's removal didn't predict the measured activation energies of eight whole etches of Si and SiO₂, and missed our mark. Three of those, all by halogens or their atoms, had a stage for which no path to a stable product was found, and the other five were off by 0.8 eV on average (about 80%). RPBE has no dispersion term, so can put a state that dispersion binds, as it does a large adsorbed molecule, far too high. The methods' agreement is therefore also counted without it."], "members": [{"member": "HCl", "note": "Its own record lists a doubt.", "r²SCAN+rVV10": -0.17, "HSE06-D3(BJ)": -0.22, "rev-vdW-DF2": -0.17, "RPBE": 0.15, "ωB97M-V": -0.19}, {"member": "H₂O₂", "note": "Its own record lists a doubt. A search for the etchant's first reaction there has a record of its own.", "r²SCAN+rVV10": -0.3, "HSE06-D3(BJ)": -0.27, "rev-vdW-DF2": -0.27, "RPBE": 0.15, "ωB97M-V": -0.3}], "agreement": {"margin": 0.03, "all methods but RPBE": {"on_each_member's_sign": {"agree": 2, "disagree": 0}, "on_each_pair's_order": {"agree": 1, "disagree": 0}}, "all methods": {"on_each_member's_sign": {"agree": 0, "disagree": 2}, "on_each_pair's_order": {"agree": 0, "disagree": 0, "too_close_to_tell": 1}}, "HSE06-D3(BJ) against r²SCAN+rVV10": {"on_each_member's_sign": {"agree": 2, "disagree": 0}, "on_each_pair's_order": {"agree": 1, "disagree": 0}, "mean_difference": -0.01, "mean_absolute_difference_as_percent_of_the_mean_size": 17.0, "mean_absolute_difference_in_changes_between_members_as_percent_of_their_mean_size": 61.5}, "rev-vdW-DF2 against r²SCAN+rVV10": {"on_each_member's_sign": {"agree": 2, "disagree": 0}, "on_each_pair's_order": {"agree": 1, "disagree": 0}, "mean_difference": 0.015, "mean_absolute_difference_as_percent_of_the_mean_size": 6.4, "mean_absolute_difference_in_changes_between_members_as_percent_of_their_mean_size": 23.1}, "ωB97M-V against r²SCAN+rVV10": {"on_each_member's_sign": {"agree": 2, "disagree": 0}, "on_each_pair's_order": {"agree": 1, "disagree": 0}, "mean_difference": -0.01, "mean_absolute_difference_as_percent_of_the_mean_size": 4.3, "mean_absolute_difference_in_changes_between_members_as_percent_of_their_mean_size": 15.4}, "RPBE against r²SCAN+rVV10": {"on_each_member's_sign": {"agree": 0, "disagree": 2}, "on_each_pair's_order": {"agree": 0, "disagree": 0, "too_close_to_tell": 1}, "mean_difference": 0.385, "mean_absolute_difference_as_percent_of_the_mean_size": 163.8, "mean_absolute_difference_in_changes_between_members_as_percent_of_their_mean_size": 100.0}}}]}